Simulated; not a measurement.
{"formula": "NaSbS2", "space_group": "C2/c", "property": "relaxed structure and ground state", "method": {"name": "SCAN", "program": "VASP 6.6.1", "in_general": "The crystal is relaxed with density functional theory in VASP, a plane-wave PAW code, using SCAN, a meta-GGA functional, with spin. DFT starts from a learned potential's guess (PET-MAD or PET-OMat) where that lies near the starting structure, and from the starting structure too where the guess goes far. A few collinear magnetic orders are tried wherever a moment survives, and the relaxation keeps the starting symmetry unless such an order lowers it. All this is at 0 K, for perfectly ordered crystals, without zero-point energy, spin–orbit coupling, a Hubbard U or long-range dispersion forces. VASP gives the energies, forces and stresses, and our own optimiser moves the atoms and the cell, with the stress corrected for the finite cutoff.", "caveats": ["It was published in P-1, but has C2/c within 0.1 Å."]}, "values": {"volume_Å3_per_atom": 23.77, "density_g_per_cm3": 3.65, "formation_energy_eV_per_atom": -0.778, "band_gap_eV": 0.89, "least_direct_gap_eV": 0.99, "magnetic_order": "none"}, "structure": {"cell": {"a": 8.155, "b": 8.231, "c": 6.858, "beta": 124.31}, "sites": [["Na", "4e", 0, 0.1327, 0.25], ["Sb", "4e", 0, 0.6015, 0.25], ["S", "8f", 0.2245, 0.4064, 0.2402]], "relaxed_in": "SCAN", "starting_structure": "a measured one from the Crystallography Open Database", "before_relaxation": {"space_group": "P-1", "cell": {"a": 5.825, "b": 5.828, "c": 6.833, "alpha": 113.46, "beta": 113.48, "gamma": 90.07}, "sites": [["Na", "2i", 0.1338, 0.3684, 0.2495], ["Sb", "2i", 0.3972, 0.1027, 0.75], ["S", "2i", 0.1907, 0.8681, 0.2594], ["S", "2i", 0.3681, 0.6909, 0.7601]]}}, "measured": ["Measured at an unlisted temperature, in space group P-1: a = 5.825 Å, b = 5.828 Å, c = 6.833 Å, α = 113.46°, β = 113.48° and γ = 90.07° (Zhurnal Strukturnoi Khimii 20, 148, 1979; COD 1530128). The relaxed volume is 0.8% smaller. The relaxed crystal is more symmetric than the measured one: its cell's shape differs by strains of up to 0.9%, and its atoms are displaced by up to 0.05 Å."], "notes_on_the_results": {"notes": ["Relaxed NaSbS₂: space group C2/c, 8 atoms in the primitive cell, 23.77 Å³ per atom, 3.65 g/cm³", "The crystal began in space group P-1 with 8 atoms in the primitive cell, and ended within 0.03 Å of this higher symmetry.", "Neighbours: Na has 6 S (2 at 2.89, 2 at 2.92 and 2 at 2.93 Å) [NaS₆ octahedron, angles 79 to 100°]. Sb has 4 S (2 at 2.46 and 2 at 2.78 Å, the nearest two 99° apart) [SbS₄, with angles of 87, 91, 99 and 177°]. S has 2 Sb at 2.46 and 2.78 Å and 3 Na (1 at 2.89, 1 at 2.92 and 1 at 2.93 Å). The shortest Sb–Sb distance is 3.81 Å and Na–Sb 3.86 Å.", "Formation energy: −0.778 eV per atom, from bcc Na (space group Im-3m), rhombohedral Sb (space group R-3m) and orthorhombic S₈ (space group Fddd).", "Magnetism: no moments survive from a start with parallel spins.", "Band gap (SCAN): 0.89 eV, indirect, from the zone-boundary point k = (0, 1, 0) to a point near k = (0.97, 0.01, −0.55). The least direct gap is 0.99 eV, at the zone-boundary point k = (0, 1, 0). Here k is in the reciprocal axes of the conventional cell."]}, "run_times": {"this_calculation": ["VASP, SCAN single point (8 atoms, 36 k-points, spin-polarised, light settings): 5.2 min on 4 vCPUs (Intel Xeon).", "The learned potential PET-OMat, finite-difference Hessian to precondition DFT's relaxation, 3 runs (8 atoms): 9 to 10 s each on 4 vCPUs (AMD EPYC), summing to 28 s.", "VASP, SCAN relaxation, 3 runs (8 atoms): from 8.5 min (36 k-points, 9 steps) to 17 min (4×4×4 k-mesh, 9 steps) on 16 vCPUs, summing to 41 min.", "VASP, SCAN single point with band energies (8 atoms, 4×4×4 k-mesh, bands at 342 k-points): 9.5 min on 16 vCPUs (Intel Xeon).", "Together these used 14 vCPU-hours."]}}